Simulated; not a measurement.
{"formula": "Ba3LaRhO6", "space_group": "R-3c", "property": "band gap under pressure", "method": {"name": "r²SCAN, from cells of slightly less and more volume with the shape and atoms relaxed, at 0 K", "program": "dft", "known_error": "In our tests of r²SCAN on nine mostly stiff crystals without moments, the gap's dE/d ln V was on average 1.0 eV from the measured one and its dE/dP 7 meV per GPa, though a soft crystal's error per GPa can be many times that."}, "notes": ["The remaining notes are on the crystal's structure and ground state.", "In our tests on compounds of Rh, Ir, Pd, Pt or Au with oxygen or a halogen, the gap in r²SCAN was typically 30 to 50% narrower than HSE06's, which may itself be too wide."], "structure": {"cell": {"a": 10.356, "c": 11.926}, "sites": [["Ba", "18e", 0.3692, 0, 0.25], ["La", "6a", 0, 0, 0.25], ["Rh", "6b", 0, 0, 0], ["O", "36f", 0.0203, 0.1736, 0.3934]], "relaxed_in": "r²SCAN", "starting_structure": "a guess, made by putting other elements into another crystal's structure, and relaxing or resizing it with learned potentials"}, "values": {"gap_slope_with_pressure_meV_per_GPa": 12.8, "gap_slope_with_log_volume_eV": -1.3, "least_direct_gap_slope_with_log_volume_eV": -1.46, "hydrostatic_bulk_modulus_GPa": 102}, "ground_state": {"method": "r²SCAN", "program": "dft", "energy_above_hull_meV_per_atom": 0, "band_gap_eV": 2.19, "magnetic_order": "none"}, "notes_on_the_results": {"notes": ["With 2% less and more volume (steps of 0.02 in ln V), and the shape and atoms relaxed, the pressure changes by +2.14 and −1.94 GPa, which is a bulk modulus of 102 GPa. Each 1% of volume changes a by 0.38% and c by 0.23%.", "The r²SCAN gap changes by +26 meV when squeezed and by −26 meV when stretched, so dE/d ln V is −1.30 eV and dE/dP is 12.8 meV per GPa.", "The least direct gap changes by +29 meV when squeezed and by −30 meV when stretched, so its dE/d ln V is −1.46 eV and its dE/dP is 14.4 meV per GPa."]}, "run_times": {"this_property": ["r²SCAN relaxation in a fixed cell, 5 runs (22 atoms, 112 k-points): from 10 s (1 step) to 17 s (4 steps) on 16 vCPUs (AMD EPYC), summing to 66 s.", "r²SCAN single point with band energies, 3 runs (22 atoms, 32 k-points, bands at 27 k-points): 9 to 10 s each on 16 vCPUs (AMD EPYC), summing to 28 s.", "Together these used 25 vCPU-minutes."]}}